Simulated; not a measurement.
{"formula": "Ca2GaNbO6", "space_group": "C2/m", "property": "band gap", "method": {"name": "HSE06, without phonons or spin–orbit coupling, but for the values that name the coupling", "program": "our DFT code"}, "notes": ["Coordinates of k are in the reciprocal axes of the conventional cell."], "values": {"band_gap_eV": 5.06, "gap_type": "direct", "valence_top_at": "zone-boundary point k = (1, 0, 0)", "conduction_bottom_at": "zone-boundary point k = (1, 0, 0)", "least_direct_gap_eV": 5.06, "band_gap_with_spin_orbit_eV": 5.05}, "structure": {"cell": {"a": 9.423, "b": 5.478, "c": 5.475, "beta": 125.27}, "sites": [["Ca", "4i", 0.2511, 0, 0.7659], ["Ga", "2a", 0, 0, 0], ["Nb", "2d", 0, 0.5, 0.5], ["O", "4i", 0.2507, 0, 0.3411], ["O", "8j", 0.0492, 0.2491, 0.7998]], "relaxed_in": "r²SCAN", "starting_structure": "a calculated one from the Alexandria database"}, "ground_state": {"method": "r²SCAN", "program": "our DFT code", "energy_above_hull_meV_per_atom": 18, "band_gap_eV": 4.01, "magnetic_order": "none"}, "repeats": [{"of": "relaxation and ground state", "report": ["VASP relaxed Ca₂GaNbO₆ again in r²SCAN, from our DFT code's structure but with its own starting spins, with VASP's own PAW files and energies of the elements. Our DFT code's values are in brackets.", "It has space group C2/m, with a = 9.428 Å (9.423 Å), b = 5.481 Å (5.478 Å), c = 5.476 Å (5.475 Å), β = 125.27° (125.27°), and no atom shifted by more than 0.007 Å within the cell.", "Formation energy: −2.958 eV per atom (−2.955).", "Volume: 11.55 Å³ per atom (11.54).", "Gap in HSE06: 5.02 eV (5.06).", "Gap in r²SCAN: 3.96 eV (4.01).", "For the gap, VASP ran HSE06 on a coarse k-mesh. Its gap is corrected by the change in our DFT code's from that mesh to the ground state's, which is under 0.01 eV."], "run_times": {"this_calculation": ["The learned potential PET-OMat, finite-difference Hessian to precondition DFT's relaxation (10 atoms): 13 s on 4 vCPUs (AMD EPYC).", "Our DFT code, HSE06 single point with band energies (10 atoms, 3×3×3 k-mesh, bands at 1 k-point): 13 s on 16 vCPUs (AMD EPYC)."]}}, {"of": "a study of the band edges with spin–orbit coupling", "report": ["VASP calculated the crystal again in r²SCAN with spin–orbit coupling, self-consistently and with no atom moved. VASP's levels were taken at the k-points of our DFT code's edges. The bands without the coupling are our DFT code's.", "Band gap with the coupling: 3.98 eV, direct, at the zone-boundary point k = (1, 0, 0). Here k is in the reciprocal axes of the conventional cell.", "Without the coupling, neither edge is a threefold level that lies clear of the other bands, so no split-off energy is given.", "The crystal has an inversion, which with time reversal keeps every level twofold, so no band's spins are split."]}], "notes_on_the_results": {"notes": ["The gap with spin–orbit coupling is HSE06's, less the 0.01 eV that the coupling takes from the gap in r²SCAN on this structure."], "on_the_method": {"known_error": "In our tests on 35 oxides of early transition metals to which it gave over 4 eV, HSE06's gap was always wider than the measured one, mostly an edge of absorption, by 1.0 eV on average."}}, "run_times": {"this_property": ["Our DFT code, HSE06 single point with band energies (10 atoms, 48 k-points, bands at 7 k-points): 12 s on 16 vCPUs (AMD EPYC).", "Our DFT code, r²SCAN+SOC single point with band energies (10 atoms, 72 k-points, with a search for the band edges over many further k-points): 15 s on 16 vCPUs (AMD EPYC).", "Together these used 7.2 vCPU-minutes.", "Of these, the runs added for a study of the band edges with spin–orbit coupling (methods run: r²SCAN+SOC) used 4.0 vCPU-minutes.", "A calculation may also rest on runs that weren't added for it."]}}